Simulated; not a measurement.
{"formula": "EuB6", "space_group": "Pm-3m", "property": "relaxed structure and ground state", "method": {"name": "PBE+D3", "program": "dft", "in_general": "The crystal is relaxed with density functional theory in a plane-wave PAW code, using PBE+D3, with spin. That is PBE, a GGA functional, with the D3(BJ) correction for dispersion forces. DFT starts from a learned potential's guess (PET-MAD or PET-OMat) where that lies near the starting structure, and from the starting structure too where the guess goes far. A few collinear magnetic orders are tried wherever a moment survives, and the relaxation keeps the starting symmetry unless such an order lowers it. All this is at 0 K, for perfectly ordered crystals, without zero-point energy, spin–orbit coupling or a Hubbard U."}, "notes": ["Eu's 4f electrons are in the valence. Functionals often place such levels poorly, and we haven't tested PBE+D3 on them."], "caution": "Some of these results are doubtful; see the notes after them.", "values": {"volume_Å3_per_atom": 10.0, "density_g_per_cm3": 5.14, "formation_energy_eV_per_atom": -0.501, "band_gap_eV": 0.0, "magnetic_order": "ferromagnetic", "net_spin_moment_μB_per_formula_unit": 6.82, "largest_atomic_spin_moment_μB": 6.65}, "structure": {"cell": {"a": 4.122}, "sites": [["Eu", "1a", 0, 0, 0], ["B", "6f", 0.2006, 0.5, 0.5]], "relaxed_in": "PBE+D3", "starting_structure": "a measured one from the Crystallography Open Database", "before_relaxation": {"space_group": "Pm-3m", "cell": {"a": 4.19}, "sites": [["Eu", "1a", 0, 0, 0], ["B", "6f", 0.2043, 0.5, 0.5]]}}, "measured": ["Measured at an unlisted temperature: a = 4.190 Å (Tarascon et al., Solid State Communications, 1981; COD 1008905). The relaxed volume is 4.8% smaller. In the measured cell, the relaxed fractional coordinates put every atom within 0.02 Å of its measured place."], "notes_on_the_results": {"notes": ["Relaxed EuB₆: space group Pm-3m, 7 atoms in the primitive cell, 10.00 Å³ per atom, 5.14 g/cm³", "Neighbours: Eu has 24 B at 3.03 Å. B has 5 B (1 at 1.65 and 4 at 1.74 Å) and 4 Eu at 3.03 Å.", "Formation energy: −0.501 eV per atom, from bcc Eu (space group Im-3m, antiferromagnetic in PBE+D3) and α-rhombohedral B (space group R-3m).", "Magnetism: undecided, since the lowest states are too close to rank with confidence. One has opposed spins and no net moment, and the results here are for another, which is ferromagnetic, with a net moment of 6.82 μB per formula unit (μ₀M = 1.135 T). The moments within atomic spheres, whose radii are about 0.4 of each atom's shortest bond and so grow with it, are Eu 6.65 μB.", "This is the lowest state found from four collinear starts. On the structure relaxed from parallel spins, rougher runs with fewer k-points give the states these energies in meV per Eu, by the share of Eu–Eu pairs that are opposed: parallel, 0; 2/3 at 4.12 Å, +0.4; 1/3 at 4.12 Å, +1.7; all at 4.12 Å, +7.7. With the full k-points, and relaxed only where that promised a gain, the best other state lies 2.8 meV per Eu higher.", "Band gap (PBE+D3): none, so it is a metal. The density of states at the Fermi level, averaged over about 0.1 eV, is 0.33 per eV per atom. Its spin polarisation is 86%, in favour of the majority spin."]}, "run_times": {"this_calculation": ["PBE+D3 single point, 8 runs (spin-polarised): from 2 s (7 atoms, 128 k-points) to 24 s (14 atoms, 686 k-points) on 4 vCPUs (AMD EPYC), summing to 45 s.", "PBE+D3 relaxation (7 atoms, 9×9×9 k-mesh, spin-polarised, 5 steps): 8 s on 4 vCPUs (AMD EPYC).", "PBE+D3 single point with band energies (7 atoms, 1,372 k-points, bands at 118 k-points, spin-polarised): 6 s on 4 vCPUs (AMD EPYC).", "s-dftd3, D3 dispersion energies at several volumes (7 atoms): 1 s on 4 vCPUs (AMD EPYC).", "Together these used 4.0 vCPU-minutes."]}}